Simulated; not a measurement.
{"formula": "C17H13N3O2S", "space_group": "P-1", "property": "band gap", "method": {"name": "HSE06, without phonons or spin–orbit coupling, but for the values that name the coupling", "program": "dft", "known_error": ""}, "notes": ["Coordinates of k are in the reciprocal axes of the conventional cell."], "structure": {"cell": {"a": 4.215, "b": 10.375, "c": 16.237, "alpha": 87.94, "beta": 92.41, "gamma": 81.44}, "sites": [["C", "2i", 0.0392, 0.3203, 0.285], ["C", "2i", 0.0376, 0.772, 0.1167], ["C", "2i", 0.0281, 0.7681, 0.7735], ["C", "2i", 0.0632, 0.2473, 0.1459], ["C", "2i", 0.0792, 0.6863, 0.63], ["C", "2i", 0.2032, 0.4225, 0.2627], ["C", "2i", 0.2238, 0.3499, 0.124], ["C", "2i", 0.2565, 0.1476, 0.7774], ["C", "2i", 0.2829, 0.035, 0.9081], ["C", "2i", 0.2957, 0.4383, 0.1823], ["C", "2i", 0.288, 0.2824, 0.6477], ["C", "2i", 0.3522, 0.919, 0.4236], ["C", "2i", 0.3602, 0.1632, 0.6922], ["C", "2i", 0.3884, 0.0407, 0.8285], ["C", "2i", 0.4026, 0.2948, 0.5693], ["C", "2i", 0.4563, 0.9399, 0.3453], ["C", "2i", 0.477, 0.5468, 0.1599], ["H", "2i", 0.0082, 0.1807, 0.0992], ["H", "2i", 0.1594, 0.8461, 0.7558], ["H", "2i", 0.1461, 0.3653, 0.6735], ["H", "2i", 0.2586, 0.4892, 0.3093], ["H", "2i", 0.2085, 0.9977, 0.4536], ["H", "2i", 0.2782, 0.7926, 0.5523], ["H", "2i", 0.2911, 0.362, 0.0608], ["H", "2i", 0.2847, 0.4922, 0.8599], ["H", "2i", 0.35, 0.3864, 0.5337], ["H", "2i", 0.3707, 0.9523, 0.9501], ["H", "2i", 0.3955, 0.0362, 0.316], ["H", "2i", 0.5062, 0.6078, 0.212], ["H", "2i", 0.431, 0.0352, 0.1915], ["O", "2i", 0.0849, 0.5955, 0.5841], ["O", "2i", 0.1822, 0.7974, 0.6106], ["N", "2i", 0.0382, 0.2421, 0.8052], ["N", "2i", 0.0714, 0.1284, 0.9371], ["N", "2i", 0.4202, 0.8044, 0.4657], ["S", "2i", 0.3108, 0.653, 0.0726]], "relaxed_in": "r²SCAN+rVV10", "starting_structure": "a measured one from the Crystallography Open Database"}, "values": {"band_gap_eV": 3.28, "gap_type": "indirect", "valence_top_at": "zone-boundary point k = (0.5, 0, 0)", "conduction_bottom_at": "zone-boundary point k = (0, 0.5, 0)", "least_direct_gap_eV": 3.44, "least_direct_gap_at": "zone-boundary point k = (0, 0.5, 0.5)", "band_gap_with_spin_orbit_eV": 3.28}, "ground_state": {"method": "r²SCAN+rVV10", "program": "dft", "energy_above_hull_meV_per_atom": 221, "band_gap_eV": 2.53, "magnetic_order": "none"}, "notes_on_the_results": {"notes": ["Spin–orbit coupling doesn't change the gap in r²SCAN on this structure, and so is taken not to change HSE06's.", "The remaining notes are on the crystal's structure and ground state.", "Its volume ends 6% smaller than in the measured structure from which it began. The calculation leaves out thermal and zero-point expansion."]}, "run_times": {"this_property": ["HSE06 single point with band energies (72 atoms, 12 k-points, bands at 4 k-points): 64 s on 32 vCPUs (Intel Xeon).", "r²SCAN single point, 2 runs (72 atoms): 6 s (16 k-points) and 16 s (64 k-points) on 16 vCPUs (AMD EPYC).", "r²SCAN single point with band energies, 2 runs (72 atoms, 16 k-points): 17 s (bands at 56 k-points) and 18 s (bands at 37 k-points) on 16 vCPUs (AMD EPYC).", "r²SCAN+SOC single point with band energies (72 atoms, 16 k-points, with a search for the band edges over many further k-points): 21 s on 16 vCPUs (AMD EPYC).", "Together these used 55 vCPU-minutes.", "Of these, the runs added for a study of the band edges with spin–orbit coupling (methods run: r²SCAN, r²SCAN+SOC) used 21 vCPU-minutes.", "A calculation may also rest on runs that weren't added for it."]}}